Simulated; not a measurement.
{"material": "amorphous SiO₂/largely crystalline HfO₂ with an oxide layer of 75% Ga and 25% Pr", "family": "dipole layers between amorphous silica and largely crystalline hafnia", "design": {"dopant": "Ga", "codopant": "Pr", "share": 25}, "added_cations_1e14_per_cm2": {"Ga": 5.44, "Pr": 1.81}, "method": "Learned potentials made this structure. NEP89 quenched the two films, and PET-MAD relaxed them, and then, with every mass set to 25 u, melted the middle of the stack at 5000 K, held it at 3200 K for 4.5 ps, cooled it to 1400 K in 9 ps and then to 100 K, and relaxed it. r²SCAN in our DFT code at 500 eV (PAW, Γ point, dipole correction) then relaxed it for up to 12 steps, towards 0.12 eV/Å. Atoms tagged 0 stayed where the potentials put them, and those tagged 2 moved as one body. The undoped stacks' and crystalline oxides' values were calculated beforehand in our DFT code, with the same PAW files. A threshold shift is the vacuum step of a blank, which is the same stack with a layer of HfO₂, less this stack's. The learned potential is poor for open 4f shells, so it melted La in place of Pr, and only the DFT relaxation tells the two apart. There Pr is trivalent, with its 4f electrons held in the core, so their levels are left out of the gap.", "check_against_measurements": "This method missed its check: for six elements, differences between mean shifts were 0.32 V off, where 0.25 was allowed and predicting no change gives 0.44. That supports a large change's direction, and not its size. The other quantities are unchecked. No measured shift was compared for Ga. No measured shift was compared for Pr.", "limits": "There is no silicon channel, gate metal or fixed charge, and the layer was put at the interface by hand. The potentials have no explicit long-range electrostatics. PET-MAD's energies favour large dipoles more than r²SCAN's do, so it probably exaggerates differences between layers. The slab's free faces can set its gap. The melt's height is fixed by an assumed volume for each oxide, which the added thickness mostly repeats.", "note": "This is one small glass. Its step scatters from glass to glass by 0.6 to 1.2 V, depending on the layer, so only the mean of many is a prediction. A state's shares are as our DFT code divides it among the atoms, and another division would give other shares.", "caution": "Some of these results are doubtful; see the notes after them.", "zero_of_the_shifts": "The blank only adds HfO₂ to HfO₂, which should shift nothing, yet its vacuum step lies 0.26 ± 0.05 V from that of the stack with no layer, for an unknown cause. So the zero of these shifts is unsure by about that much, and those from the blank were mostly more negative than the measured ones. This layer's mean shift is negative from the blank and positive from the stack with no layer, so the calculation doesn't show which way it moves a threshold.", "threshold_shift_of_all_cells_V": {"mean": -0.034, "standard_error": 0.068, "cells": 127, "mean_from_the_stack_with_no_layer": 0.227}, "r2SCAN": {"vacuum_step_hafnia_less_silica_eV": -0.771, "slab_gap_eV": 4.421, "highest_filled_state_shares": {"O": 0.95, "Si": 0.0, "Hf": 0.05, "Ga": 0.0, "Pr": 0.0}, "lowest_empty_state_shares": {"O": 0.6, "Si": 0.07, "Hf": 0.11, "Ga": 0.2, "Pr": 0.02}, "threshold_shift_V": -0.855, "largest_force_left_eV_per_angstrom": 0.115, "dopants": {"Ga": {"effective_coordination_number": 4.22, "oxygen_bond_angstrom": 1.878, "share_of_its_oxygens_on_Si": 0.48, "share_of_its_oxygens_on_Hf": 0.48}, "Pr": {"effective_coordination_number": 5.74, "oxygen_bond_angstrom": 2.434, "share_of_its_oxygens_on_Si": 0.42, "share_of_its_oxygens_on_Hf": 0.5}}, "Si_O_Si_bridges": 39, "oxygens_on_one_Si": 18, "O_O_bonds": 0}, "structure_from_the_learned_potentials": {"cell_angstrom": [10.5, 10.5, 29.0], "elements": "O Si O O O O O O O O O O O Si Si Si O O Si Si O O O O Si Si O Si Si O Si O Si O O O O Si O Si Si O O O Si O O O O O Si O O O O O O O Si O Si O Si O O Si Si Si Si O O O O Hf O O O Hf O O O Hf O O Hf O O Hf Hf O O Hf O O O O Hf O O O O Hf Hf O Hf O Hf Hf O Hf O O O Hf O O Hf O O Hf O O O Hf Hf O Hf O O O O Hf Hf O O Hf O O O O O Hf O O O O Ga Ga O Pr Ga O O O O Ga O O Ga O Pr O Ga O", "tags": "10011000111011110011001000001110011011000111110101101001111000011100110012112122211122112221111112212122222121121222112122112111221221122111222111111111111111111111", "positions_angstrom": [[9.608, 3.455, 13.556], [8.002, 7.991, 6.272], [7.133, 3.147, 7.643], [7.982, 6.497, 9.728], [0.664, 4.973, 10.01], [8.863, 3.274, 5.735], [6.727, 7.056, 5.885], [1.797, 2.548, 8.722], [0.142, 10.408, 12.16], [9.062, 1.251, 17.137], [2.659, 6.097, 11.207], [3.029, 1.208, 6.808], [0.506, 0.27, 9.624], [4.717, 0.746, 12.182], [0.535, 10.189, 13.828], [3.272, 3.25, 11.844], [7.755, 9.486, 5.61], [6.931, 1.698, 5.386], [5.964, 4.773, 12.11], [2.448, 7.7, 11.44], [6.109, 5.636, 8.018], [7.339, 0.576, 7.746], [8.296, 4.511, 16.072], [2.779, 5.827, 8.624], [5.842, 5.8, 6.431], [6.678, 1.872, 8.513], [9.803, 2.257, 8.191], [6.895, 0.259, 6.188], [4.662, 9.109, 9.781], [7.013, 10.294, 16.132], [8.9, 6.0, 16.287], [10.271, 7.116, 8.403], [10.006, 3.238, 6.872], [1.024, 8.333, 11.053], [7.283, 3.829, 11.749], [5.298, 10.439, 6.19], [5.76, 5.654, 10.749], [7.264, 2.182, 11.57], [10.113, 4.796, 7.318], [2.876, 5.554, 7.024], [8.895, 7.682, 9.061], [7.18, 1.974, 9.987], [3.995, 9.258, 16.213], [5.047, 10.173, 10.985], [0.093, 9.616, 10.709], [2.099, 10.021, 14.007], [8.03, 8.326, 7.857], [3.168, 3.81, 10.331], [1.516, 6.285, 6.439], [4.73, 0.251, 13.758], [8.252, 10.258, 17.148], [4.183, 9.732, 8.356], [3.383, 1.619, 11.852], [0.881, 2.665, 6.223], [4.234, 6.1, 6.3], [9.258, 8.847, 10.15], [2.901, 7.669, 12.989], [3.391, 8.4, 10.383], [2.236, 5.087, 9.955], [3.01, 3.944, 6.83], [10.464, 6.344, 6.979], [6.355, 4.455, 5.616], [4.367, 0.51, 7.393], [0.628, 6.212, 12.879], [0.033, 2.527, 10.851], [6.337, 6.425, 9.449], [2.219, 2.569, 7.142], [7.271, 3.165, 6.03], [0.403, 1.912, 9.387], [5.778, 7.957, 9.49], [9.401, 7.14, 5.973], [5.075, 1.674, 8.296], [4.919, 9.411, 19.134], [9.078, 9.992, 23.186], [5.313, 1.42, 17.697], [10.468, 10.241, 19.359], [5.578, 8.528, 21.793], [9.169, 5.402, 19.541], [2.078, 0.751, 21.606], [2.079, 3.276, 21.794], [7.329, 0.785, 23.562], [9.136, 2.777, 15.426], [3.881, 1.681, 19.849], [5.562, 8.064, 14.006], [7.327, 7.409, 22.082], [3.827, 6.036, 23.554], [7.74, 6.933, 15.658], [3.792, 8.337, 17.961], [2.079, 9.993, 23.187], [3.83, 8.844, 23.614], [9.076, 0.745, 21.603], [5.762, 0.601, 19.455], [7.341, 6.281, 19.778], [10.377, 6.205, 15.517], [3.807, 7.132, 19.915], [5.674, 4.241, 18.048], [3.858, 8.981, 14.314], [3.829, 0.786, 23.557], [2.079, 8.526, 21.795], [7.244, 2.0, 20.046], [5.579, 6.002, 21.601], [2.246, 5.818, 19.375], [3.828, 2.161, 22.087], [9.078, 3.271, 21.798], [5.578, 4.745, 23.183], [7.325, 3.595, 23.613], [3.827, 7.412, 22.084], [5.659, 1.26, 15.682], [7.327, 8.843, 23.609], [5.432, 5.772, 19.352], [3.789, 4.493, 19.706], [0.33, 3.592, 23.613], [9.359, 6.354, 17.805], [5.579, 9.994, 23.186], [9.08, 8.522, 21.795], [0.326, 6.034, 23.562], [9.017, 1.412, 19.333], [5.0, 6.724, 17.598], [9.082, 5.995, 21.602], [1.878, 0.713, 19.498], [2.073, 6.0, 21.604], [3.829, 3.595, 23.612], [0.637, 4.677, 19.549], [0.316, 8.494, 18.379], [0.328, 7.406, 22.088], [0.203, 7.217, 19.941], [3.943, 3.058, 18.112], [0.379, 2.074, 19.996], [0.329, 8.842, 23.614], [7.328, 6.036, 23.554], [10.417, 1.137, 14.305], [2.078, 4.744, 23.186], [7.327, 2.158, 22.088], [0.327, 3.64, 16.412], [7.149, 2.353, 15.164], [0.329, 2.157, 22.087], [5.578, 3.278, 21.792], [4.43, 2.95, 15.989], [4.604, 3.983, 12.456], [9.348, 9.071, 17.136], [5.581, 0.752, 21.605], [9.078, 4.743, 23.186], [0.326, 0.783, 23.558], [2.837, 5.614, 14.973], [8.394, 1.313, 12.196], [8.59, 6.949, 12.924], [0.571, 3.32, 18.269], [1.488, 5.109, 16.103], [9.126, 3.466, 18.761], [9.624, 4.976, 11.628], [10.098, 7.247, 13.946], [1.918, 7.181, 17.83], [6.29, 5.5, 13.496], [2.522, 4.645, 17.587], [10.2, 8.958, 14.386], [7.092, 7.171, 13.926], [2.068, 3.807, 12.747], [7.651, 10.373, 18.708], [10.065, 1.892, 12.572], [2.019, 2.102, 18.058], [5.475, 5.022, 15.848], [2.152, 9.564, 18.431], [2.3, 5.595, 13.239], [5.894, 1.795, 12.251]]}, "structure_after_r2SCAN": {"cell_angstrom": [10.5, 10.5, 29.0], "elements": "O Si O O O O O O O O O O O Si Si Si O O Si Si O O O O Si Si O Si Si O Si O Si O O O O Si O Si Si O O O Si O O O O O Si O O O O O O O Si O Si O Si O O Si Si Si Si O O O O Hf O O O Hf O O O Hf O O Hf O O Hf Hf O O Hf O O O O Hf O O O O Hf Hf O Hf O Hf Hf O Hf O O O Hf O O Hf O O Hf O O O Hf Hf O Hf O O O O Hf Hf O O Hf O O O O O Hf O O O O Ga Ga O Pr Ga O O O O Ga O O Ga O Pr O Ga O", "tags": "10011000111011110011001000001110011011000111110101101001111000011100110012112122211122112221111112212122222121121222112122112111221221122111222111111111111111111111", "positions_angstrom": [[9.585, 3.41, 13.479], [8.002, 7.991, 6.272], [7.133, 3.147, 7.643], [7.987, 6.487, 9.72], [0.663, 4.924, 9.955], [8.863, 3.274, 5.735], [6.727, 7.056, 5.885], [1.797, 2.548, 8.722], [0.204, 10.401, 12.052], [9.104, 0.919, 16.823], [2.668, 6.038, 11.165], [3.029, 1.208, 6.808], [0.528, 0.251, 9.534], [4.752, 0.707, 12.123], [0.638, 10.169, 13.698], [3.272, 3.187, 11.764], [7.755, 9.486, 5.61], [6.931, 1.698, 5.386], [5.933, 4.739, 12.057], [2.42, 7.627, 11.394], [6.109, 5.636, 8.018], [7.339, 0.576, 7.746], [8.235, 4.436, 15.925], [2.779, 5.827, 8.624], [5.842, 5.8, 6.431], [6.678, 1.872, 8.513], [9.803, 2.257, 8.191], [6.895, 0.259, 6.188], [4.685, 9.098, 9.771], [7.121, 10.064, 15.639], [8.807, 5.949, 16.091], [10.271, 7.116, 8.403], [10.006, 3.238, 6.872], [1.044, 8.298, 10.906], [7.268, 3.805, 11.71], [5.298, 10.439, 6.19], [5.745, 5.633, 10.712], [7.276, 2.151, 11.574], [10.113, 4.796, 7.318], [2.876, 5.554, 7.024], [8.895, 7.682, 9.061], [7.171, 1.944, 9.991], [3.921, 8.632, 15.984], [5.14, 10.194, 10.904], [0.122, 9.6, 10.623], [2.211, 10.064, 13.814], [8.03, 8.326, 7.857], [3.198, 3.779, 10.263], [1.516, 6.285, 6.439], [4.735, 0.168, 13.675], [8.295, 9.925, 16.726], [4.183, 9.732, 8.356], [3.43, 1.566, 11.741], [0.881, 2.665, 6.223], [4.234, 6.1, 6.3], [9.248, 8.861, 10.128], [2.742, 7.567, 12.974], [3.467, 8.39, 10.485], [2.229, 5.04, 9.924], [3.01, 3.944, 6.83], [10.464, 6.344, 6.979], [6.355, 4.455, 5.616], [4.367, 0.51, 7.393], [0.576, 6.126, 12.739], [0.006, 2.505, 10.802], [6.34, 6.423, 9.439], [2.219, 2.569, 7.142], [7.271, 3.165, 6.03], [0.408, 1.894, 9.358], [5.79, 7.948, 9.449], [9.401, 7.14, 5.973], [5.075, 1.674, 8.296], [5.0, 8.82, 18.787], [9.008, 9.387, 22.909], [5.205, 0.876, 17.367], [10.393, 9.727, 19.027], [5.508, 7.924, 21.516], [9.128, 4.961, 19.257], [2.008, 0.147, 21.329], [2.009, 2.672, 21.518], [7.258, 0.181, 23.285], [9.152, 2.675, 15.323], [3.814, 1.086, 19.544], [5.571, 8.123, 13.499], [7.257, 6.805, 21.806], [3.756, 5.432, 23.277], [7.595, 6.846, 15.513], [3.782, 7.752, 17.736], [2.008, 9.389, 22.91], [3.759, 8.24, 23.337], [9.006, 0.141, 21.326], [5.704, 0.076, 19.127], [7.281, 5.788, 19.554], [10.263, 6.16, 15.348], [3.72, 6.586, 19.636], [5.697, 3.642, 17.929], [3.852, 8.826, 14.1], [3.758, 0.181, 23.281], [2.008, 7.922, 21.518], [7.172, 1.437, 19.764], [5.508, 5.398, 21.324], [2.2, 5.228, 19.182], [3.758, 1.556, 21.81], [9.008, 2.667, 21.521], [5.508, 4.141, 22.906], [7.255, 2.991, 23.336], [3.756, 6.808, 21.807], [5.717, 1.044, 15.398], [7.257, 8.239, 23.332], [5.393, 5.189, 19.14], [3.739, 3.922, 19.527], [0.259, 2.988, 23.336], [9.26, 6.183, 17.645], [5.509, 9.39, 22.909], [9.009, 7.918, 21.518], [0.255, 5.429, 23.286], [8.951, 0.965, 19.009], [4.983, 6.132, 17.376], [9.011, 5.391, 21.325], [1.804, 0.15, 19.199], [2.002, 5.396, 21.327], [3.758, 2.991, 23.335], [0.554, 4.153, 19.333], [0.192, 7.964, 18.088], [0.257, 6.802, 21.811], [0.169, 6.678, 19.685], [3.895, 2.558, 17.845], [0.323, 1.539, 19.707], [0.258, 8.238, 23.337], [7.257, 5.432, 23.277], [10.491, 1.093, 14.212], [2.007, 4.14, 22.909], [7.257, 1.554, 21.811], [0.262, 3.563, 16.278], [7.116, 2.344, 15.1], [0.258, 1.553, 21.81], [5.508, 2.674, 21.515], [4.418, 2.616, 15.772], [4.595, 3.917, 12.394], [9.372, 8.723, 16.749], [5.51, 0.148, 21.328], [9.008, 4.139, 22.909], [0.256, 0.179, 23.281], [2.783, 5.441, 14.894], [8.42, 1.287, 12.182], [8.557, 6.899, 12.8], [0.58, 2.847, 18.002], [1.502, 5.072, 16.136], [9.058, 3.023, 18.461], [9.573, 4.909, 11.553], [10.071, 7.204, 13.801], [1.76, 6.513, 17.477], [6.241, 5.461, 13.444], [2.501, 4.08, 17.425], [10.346, 8.899, 14.213], [7.029, 7.162, 13.769], [2.028, 3.684, 12.638], [7.61, 9.979, 18.249], [10.11, 1.862, 12.513], [1.939, 1.546, 17.75], [5.731, 4.536, 15.698], [2.103, 8.901, 18.266], [2.195, 5.451, 13.206], [5.928, 1.756, 12.298]]}, "notes_on_the_results": {"known_limit": "Where our DFT code holds a lanthanide's 4f shell in the core, it uses pslibrary's PAW files with an added f projector. That projector was set by agreement with VASP, so a repeat in VASP isn't wholly independent. "}, "run_times": ["melt and quench of 2 cells with the learned potential PET-MAD, 64 runs (164 atoms): 2,189 to 5,315 s each on 4 vCPUs (AMD EPYC, Intel Xeon).", "r²SCAN relaxation in our DFT code, 127 runs (164 atoms): 112 to 1,288 s each on 16 vCPUs (AMD EPYC, Intel Xeon).", "HSE06 single point in our DFT code, 4 runs (164 atoms): 423 to 804 s each on 16 vCPUs (AMD EPYC, Intel Xeon).", "r²SCAN relaxation in our DFT code (164 atoms): 599 s on 16 vCPUs (AMD EPYC)."]}